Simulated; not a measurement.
{"formula": "AcIBrF", "space_group": "R3m", "property": "refractive index and optical absorption", "method": {"name": "r²SCAN with spin–orbit coupling, by independent particles, with the shift that would give HSE06's gap without the coupling, and without excitons, local fields or phonons", "program": "dft", "known_error": "In our tests it missed 15 measured gaps of compounds of Tl, Pb or Bi by 0.4 eV on average, mostly too low, and eight refractive indices were 4% too high."}, "notes": ["Each transition is smeared by 0.1 eV, which limits how well an onset is placed.", "Local fields would lower the index and the absorption most for light polarised perpendicular to its layers. In our tests on four layered semiconductors, that index less the one within the layers was 0.2 to 0.6 too high, so a large birefringence may be half the real one, and a small one many times too small or of the wrong sign.", "The onsets rest on HSE06's gap, which is too narrow in such halides, and leave out excitons, which lower a real edge and so take back part of that error. In our tests on five, that gap lay from 1.5 eV under the measured edge of absorption to 0.3 above it.", "The remaining notes are on the crystal's structure and ground state.", "The gap of a halide in r²SCAN+rVV10 is typically 25 to 35% too narrow, by our tests.", "With spin–orbit coupling a gap in r²SCAN+rVV10 is usually too narrow, so it needn't be nearer the real one than the gap without."], "values": {"refractive_index_at_long_wavelengths": 1.92, "electronic_permittivity": 3.7, "refractive_index_at_589_nm": 1.97, "refractive_index_at_589_nm_by_polarisation": {"across c": 1.96, "along c": 1.99}, "birefringence_at_long_wavelengths": 0.026, "birefringence_at_589_nm": 0.028, "abbe_number": 28, "onset_of_direct_absorption_at_1_per_μm_eV": 4.3, "onset_above_band_gap_eV": 0.08, "onset_of_direct_absorption_at_10_per_μm_eV": 5.42, "direct_absorption_at_589_nm_per_μm": 0, "efficiency_of_an_ideal_solar_cell_0.5_μm_thick_by_direct_absorption_percent": 0.0}, "structure": {"cell": {"a": 4.393, "c": 22.377}, "sites": [["Ac", "3a", 0, 0, 0], ["I", "3a", 0, 0, 0.2309], ["Br", "3a", 0, 0, 0.4207], ["F", "3a", 0, 0, 0.667]], "relaxed_in": "r²SCAN+rVV10", "starting_structure": "a calculated one from the Alexandria database"}, "ground_state": {"method": "r²SCAN+rVV10", "program": "dft", "energy_above_hull_meV_per_atom": 10, "magnetic_order": "none"}, "notes_on_the_results": {"notes": ["Every transition is moved up by 0.50 eV, which without the coupling would make the least direct gap 4.58 eV, as in HSE06. The coupling narrows r²SCAN's least direct gap by 0.33 eV, to 3.75 eV, which the shift makes 4.26 eV. It narrows r²SCAN's band gap by 0.33 eV, and the same change turns the 4.54 eV in HSE06 into 4.21 eV.", "Some polarisation reaches 1 per μm at 4.27 eV, and at 4.71 eV all of them do, a spread of 0.44 eV. By axis, it is first reached at 4.27 eV across c and 4.71 eV along c.", "Up to 11 eV, the mean ε₂, smoothed by 0.1 eV, has a peak of 7.2 at 7.7 eV.", "Without the coupling, by the same functional and shift, absorption would reach 1 per μm at 4.58 eV, which is 0.04 eV above its band gap of 4.54 eV; the spread between polarisations would be 0.45 eV; the index at 589 nm would be 1.97; the Abbe number would be 29.2; a film's efficiency would be 0.0%."]}, "run_times": {"this_property": ["r²SCAN single point, 2 runs (4 atoms): 7 s (81 k-points) and 8 s (338 k-points) on 4 vCPUs.", "r²SCAN single point with band energies, 3 runs (4 atoms, 81 k-points): from 5 s (bands at 7 k-points) to 13 s (bands at 68 k-points) on 4 vCPUs (AMD EPYC), summing to 24 s.", "HSE06 single point with band energies (4 atoms, 49 k-points, bands at 2 k-points): 14 s on 16 vCPUs (Intel Xeon).", "r²SCAN+SOC single point with band energies (4 atoms, 81 k-points, with a search for the band edges over many further k-points): 28 s on 16 vCPUs (Intel Xeon).", "r²SCAN+SOC single point with independent-particle optics (4 atoms, 196 k-points, 24,500-point k-mesh for the optics, 70 empty bands): 20 min on 32 vCPUs (Intel Xeon).", "r²SCAN single point with independent-particle optics (4 atoms, 196 k-points, 24,500-point k-mesh for the optics, 35 empty bands): 5.1 min on 16 vCPUs (Intel Xeon).", "r²SCAN single point with independent-particle optics (4 atoms, 196 k-points, 35 empty bands, k·p interpolation between the k-points): 5.0 min on 4 vCPUs (Intel Xeon).", "Together these used 13 vCPU-hours."]}}